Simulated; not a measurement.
{"formula": "Y2WO6", "space_group": "P2_12_12_1", "property": "point defect", "of": {"defect": "Nb on W's site"}, "method": {"name": "r²SCAN supercell at one k-point, searched from several starting structures in PBEsol, relaxed in VASP, given its energies by single points in our DFT code, corrected for its size, and set against HSE06's band edges", "program": "VASP 6.6.1 for the supercells' structures, with our DFT code for their energies, our DFT code for the band edges and the permittivity, and pydefect 0.10.1 for the correction", "known_error": "Twenty-four acceptors' levels were 0.26 eV from measured ones on average, and mostly too deep; formation energies were 0.5 eV off for Schottky and Frenkel pairs, nearly all in halides, and a like calculation of neutral oxygen vacancies was 0.8 eV off. All those tests but the oxygen vacancies' had VASP's energies for the supercells, and not our DFT code's. The cells weren't relaxed again in our DFT code, which would usually change the energies only slightly. A capture's relaxation and emission peak are more sensitive to that."}, "notes": ["Charges from +3 to −1 were calculated, in a supercell of 72 atoms whose images lie 10.4 Å apart. There, at one mean-value k-point, away from Γ, VASP relaxed 15 defect structures with PBEsol, and then, with r²SCAN, the best at each charge that the defect held. A relaxation stops, often at its first step in the second functional, once it is predicted to gain under 4 meV more in the first or 8 meV in the second, and that gain is counted. One that runs out of steps may have up to 50 meV left. The size correction (after Kumagai and Oba) uses a static permittivity of 16.9 to 19.6 by axis.", "Where Nb has a partly filled d or f shell, its levels are less sure, since r²SCAN misplaces such a shell.", "The remaining notes are on the crystal's structure and ground state.", "A real form can lie above another if it is made at high pressure or temperature. DFT can also misrank two forms, as r²SCAN puts rutile above anatase, and hcp Co above bcc.", "In a wide-gap oxide of Ti, V, Nb, Ta, Mo or W, the gap in r²SCAN is typically 0 to 15% below the measured edge of absorption, by our tests."], "caution": "Some of these results are doubtful; see the notes after them.", "structure": {"cell": {"a": 5.22, "b": 9.049, "c": 9.905}, "sites": [["Y", "4a", 0.0196, 0.103, 0.4656], ["Y", "4a", 0.0369, 0.2195, 0.8719], ["W", "4a", 0.0392, 0.495, 0.3471], ["O", "4a", 0.0827, 0.8439, 0.0307], ["O", "4a", 0.1749, 0.9528, 0.2965], ["O", "4a", 0.1831, 0.6374, 0.8194], ["O", "4a", 0.1932, 0.6392, 0.2365], ["O", "4a", 0.2307, 0.1129, 0.0679], ["O", "4a", 0.2525, 0.4102, 0.9936]], "relaxed_in": "r²SCAN", "starting_structure": "a measured one from the Crystallography Open Database"}, "values": {"host_band_gap_eV": 4.99, "stable_charges": null, "transition_levels": [{"charges": "+2/+1", "above_valence_band_eV": null, "below_conduction_band_eV": null}, {"charges": "+1/0", "above_valence_band_eV": null, "below_conduction_band_eV": null}, {"charges": "0/-1", "above_valence_band_eV": 1.24, "below_conduction_band_eV": 3.74}], "formation_energy_with_fermi_level_at_valence_band_top_eV": {"+2": null, "+1": null, "0": 1.9, "-1": 3.14}, "formation_energy_with_fermi_level_in_mid_gap_eV": 0.65, "growth_for_these_energies": {"favours_the_defect": "most", "chemical_potentials_from_elements_at_0_K_eV": {"Nb": -8.23, "W": -6.86}, "in_equilibrium_with": ["O₂ gas at 1000 K and 1 bar", "solid YNbO₄ from the Materials Project", "solid Y₆WO₁₂ from the Materials Project"]}, "unpaired_electrons": {"+2": 1, "+1": 0, "0": 1, "-1": 0}, "capture_of_a_carrier": {"charge_before": 0, "captures": "electron", "zero_phonon_line_eV": 3.74, "relaxation_energy_eV": 1.36, "mean_phonon_energy_meV": 49, "huang_rhys_factor": 27.6, "classical_barrier_to_nonradiative_capture_eV": 1.05, "emission_peak_if_radiative_eV": 2.39, "emission_width_at_300_K_eV": 0.71}}, "ground_state": {"method": "r²SCAN", "program": "our DFT code", "energy_above_hull_meV_per_atom": 16, "magnetic_order": "none"}, "notes_on_the_results": {"notes": ["Aligned by the mean electrostatic potential, HSE06's valence-band top lies 0.74 eV below r²SCAN's, and its conduction-band bottom 0.44 eV above r²SCAN's, whose gap is 3.81 eV with the supercell's settings. These values leave out spin–orbit coupling, which narrows the ground state's gap by 0.08 eV. Unless it is said below, a deep level stays put while those edges move, so its depth changes by that edge's shift.", "The formation energies and levels are from single points in our DFT code with r²SCAN, at the same k-point, on the structures that VASP relaxed: the perfect cell's and the defect's at charges of +3, +2, +1, 0 and −1. The elements' energies are our DFT code's too, as the chemical potentials are. The structures, the spins, the orbitals that decide which states count and the relaxation that follows a capture are VASP's. So are r²SCAN's own gap and band edges above, and the energy by which the perfect crystal traps a carrier, which therefore compares only roughly with the energies here.", "At a charge of −1, it has 6 O at 1.92 to 2.09 Å, where W had 6 O at 1.85 to 2.01 Å. At a charge of 0, with one unpaired electron and 84% of the atoms' spin on two O, it has 6 O at 1.92 to 2.08 Å, where W had 6 O at 1.85 to 2.01 Å. At a charge of +2, with one unpaired electron and 58% of the atoms' spin on three O, it has 6 O at 1.86 to 2.14 Å, where W had 6 O at 1.85 to 2.01 Å, and lies 0.4 Å off the site, and one O atom has moved 1.1 Å off its site, and two O have formed a bond of 1.46 Å.", "At a charge of 0 the defect can capture an electron from the conduction-band bottom, which frees 3.74 eV. The atoms then move, by 3.1 amu^½ Å in mass-weighted distance, and give 1.36 eV to phonons, so the emission peaks at 2.39 eV. Of that relaxation, 0.37 eV is the correction for the cell's size, mostly for the ions' polarisation beyond it. The motion and its forces are only those within the cell. By the forces that set off that motion, the phonons' mean energy is 49 meV, and so the Huang–Rhys factor is 28. That makes the band 0.61 eV wide at half its height in the cold, and 0.71 eV at 300 K. The two states' parabolas cross 1.1 eV up, which is the classical barrier to capture without light. Any error in HSE06's gap passes into these energies. Stiff modes rule the phonons' mean energy, so the Huang–Rhys factor is a lower bound. This isn't the light of a transition within Nb's own d or f shells, which wasn't calculated. The electron is taken from its band's edge, though by this method it first traps itself in this crystal, by 0.71 eV, which would lower the zero-phonon line by as much. In our tests in GaN, this method's emission peaks were 0.15 to 0.9 eV too low.", "The closed shell at a charge of +1 came out unstable beside a stable open one, from whose structure it wasn't started. So a lower form or spin of it may have been missed, and its energy and levels aren't settled.", "These numbers aren't settled, and are only for information. The charges that came out stable are +2, 0 and −1. With the Fermi level at the valence-band top, the formation energy came out at 0.69 eV at a charge of +2 and 1.41 eV at +1. Counted from the valence-band top, the runs put the level (+2/0) at 0.61 eV.", "With the Fermi level at the valence-band top, the formation energy is 1.86 eV at a charge of +3. By these runs that charge is never stable, and in a larger cell the defect may not keep it.", "O₂ is taken as no richer than at 1000 K and 1 bar, and all else is at 0 K. With the Fermi level less than 1.84 eV below the conduction-band bottom its energy is below zero, so it would form until it had pushed the Fermi level back.", "The energy at a charge of +2 and the levels beside it aren't settled, since they turn on whether one of its orbitals shifts with a band edge from r²SCAN to HSE06. Its structure at a charge of +1 isn't described here, and may differ by bonds that are broken or made. Only the nearest neighbours are listed, so longer bonds may be left out. In such a compound of W, HSE06's gap may be too wide as well as too narrow, and the levels' depths err with it. The edges' error also passes into the formation energies of charged states, and of those with a shallow or localised carrier.", "The remaining notes are on the crystal's structure and ground state.", "The crystal lies 16 meV per atom above another structure of this formula, one from the Materials Project in space group P2/c."]}, "run_times": {"this_property": ["Our DFT code, r²SCAN single point (36 atoms, 24 k-points): 27 s on 4 vCPUs (AMD EPYC).", "Our DFT code, HSE06 single point with band energies (36 atoms, 12 k-points, bands at 3 k-points): 3.7 min on 16 vCPUs (AMD EPYC).", "Our DFT code, r²SCAN single point with band energies (36 atoms, 54 k-points, bands at 4 k-points): 15 s on 16 vCPUs (AMD EPYC).", "Our DFT code, r²SCAN DFPT Γ-point phonons, permittivity and Born charges with their ground state (36 atoms, 24 k-points, further k-points of its own for the field's response): 2.8 min on 16 vCPUs (AMD EPYC).", "pydefect, finite-size charge corrections, 18 runs: 2 s each on 4 vCPUs (AMD EPYC), summing to 36 s.", "Our DFT code, r²SCAN single point, 6 runs (72 atoms, 1 k-point): from 19 s to 52 s (both of those: charged cell) on 4 vCPUs (Intel Xeon), summing to 3.6 min.", "Its runs, timed or not, include those on the perfect crystal, and any on an element, but not those behind its hull of competing phases."]}}